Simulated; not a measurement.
{"formula": "Ti5VC3", "space_group": "C2/m", "property": "electric field gradients and quadrupole couplings", "method": {"name": "r²SCAN", "program": "dft", "known_error": "In our tests on 74 crystals, 83 quadrupole couplings of various elements lay typically 10% from the measured ones, and within 25% four times in five, though small ones can be far off."}, "notes": ["The gradients are for atoms at rest. Vzz is the tensor's principal value of largest size. A coupling is the size of eQVzz/h, for the isotope's tabulated quadrupole moment Q (Stone, IAEA, INDC(NDS)-0833, 2021). A site's number counts its element's sites in the structure's order."], "caution": "Some of these results are doubtful; see the notes after them.", "structure": {"cell": {"a": 9.318, "b": 7.111, "c": 7.593, "beta": 114.23}, "sites": [["Ti", "4g", 0, 0.2978, 0], ["Ti", "4i", 0.232, 0, 0.0309], ["Ti", "4i", 0.4369, 0, 0.6369], ["Ti", "8j", 0.1684, 0.2022, 0.6648], ["V", "4i", 0.0955, 0, 0.2973], ["C", "2a", 0, 0, 0], ["C", "2c", 0, 0, 0.5], ["C", "4i", 0.3264, 0, 0.334], ["C", "4i", 0.3336, 0, 0.8327]], "relaxed_in": "r²SCAN", "starting_structure": "a calculated one from the Alexandria database"}, "values": {"sites": {"Ti1": {"Vzz_1e21_V_per_m2": 7.43, "asymmetry": 0.8, "isotope": "49Ti", "quadrupole_coupling_size_MHz": 44.4, "highest_NQR_line_MHz": 8.87}, "Ti2": {"Vzz_1e21_V_per_m2": 8.8, "asymmetry": 0.77, "isotope": "49Ti", "quadrupole_coupling_size_MHz": 52.5, "highest_NQR_line_MHz": 10.5}, "Ti3": {"Vzz_1e21_V_per_m2": 8.7, "asymmetry": 0.91, "isotope": "49Ti", "quadrupole_coupling_size_MHz": 52.0, "highest_NQR_line_MHz": 10.1}, "Ti4": {"Vzz_1e21_V_per_m2": 7.18, "asymmetry": 0.8, "isotope": "49Ti", "quadrupole_coupling_size_MHz": 42.9, "highest_NQR_line_MHz": 8.55}, "V": {"Vzz_1e21_V_per_m2": 7.06, "asymmetry": 0.83, "Vzz_axis": "along b", "isotope": "51V", "quadrupole_coupling_size_MHz": 8.88, "highest_NQR_line_MHz": 1.76}, "C1": {"Vzz_1e21_V_per_m2": -0.53, "asymmetry": 0.42}, "C2": {"Vzz_1e21_V_per_m2": 0.43, "asymmetry": 0.56}, "C3": {"Vzz_1e21_V_per_m2": 0.51, "asymmetry": 0.86}, "C4": {"Vzz_1e21_V_per_m2": 0.48, "asymmetry": 0.53}}}, "ground_state": {"method": "r²SCAN", "program": "dft", "energy_above_hull_meV_per_atom": 58, "magnetic_order": "none"}, "notes_on_the_results": {"notes": ["By Löwdin's projections, V's d orbitals hold 3.83 electrons, and dxy + dx²−y² − (dxz + dyz)/2 − dz² is +0.02, with z along the axis of Vzz. These counts move charge from anions to cations, so they compare only between sites with like neighbours, and to about 0.03 electron. A positive imbalance makes Vzz more positive, but uneven p orbitals, which aren't counted, often outweigh it.", "At Ti1, Ti2, Ti3, Ti4, C1, C2, C3 and C4, a coarser mesh of k-points may change the gradient by up to a quarter, or by 0.04 × 10²¹ V/m² where it is small.", "Where the asymmetry is near 1, Vzz's sign and axis say little."]}, "run_times": {"this_property": ["r²SCAN single point with electric field gradients, 2 runs (18 atoms): 17 s (378 k-points) and 34 s (847 k-points) on 16 vCPUs (AMD EPYC).", "r²SCAN single point (18 atoms, 378 k-points): 26 s on 16 vCPUs (AMD EPYC).", "Together these used 21 vCPU-minutes."]}}